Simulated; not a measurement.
{"formula": "TaNi2Ru", "space_group": "P4/mmm", "property": "Mössbauer parameters", "of": {"nucleus": "99Ru"}, "method": {"name": "r²SCAN", "program": "dft", "known_error": "In our tests its isomer shifts missed 11 measured ones by 0.06 mm/s on average, of a range of 1.9."}, "notes": ["The parameters are for atoms at rest. Velocities are for the γ ray of 89.4 keV. The coupling is eQVzz, for the excited level's tabulated quadrupole moment Q of +231 mb (Stone, IAEA, INDC(NDS)-0833, 2021).", "The hyperfine field rests on the calculated magnetic order, leaves out its orbital and dipolar parts, which can be as large, and isn't given as a value. In our tests on two oxides, with parallel spins, it was 0.9 and 2.9 times the measured one.", "The isomer shift is against Ru metal, from the density at the nucleus by a straight line that is fitted to the measured shifts of 11 sites. Four of those are complex ions, which we calculated in salts of our own choice. We haven't compared this nucleus's calculated couplings with measured ones.", "Spin–orbit coupling is left out, which can move the gradients at and beside Ta. In our tests it moved some heavy elements' by next to nothing, and Bi's in Bi₂Se₃ by over half.", "The gradients are those of the magnetic state, whose order, uneven filling of the orbitals or slight distortion can give a site a gradient or an asymmetry that the structure's symmetry forbids."], "caution": "The crystal's structure or ground state is in some doubt; see the notes after the results.", "structure": {"cell": {"a": 3.67, "c": 3.826}, "sites": [["Ta", "1a", 0, 0, 0], ["Ni", "2e", 0, 0.5, 0.5], ["Ru", "1c", 0.5, 0.5, 0]], "relaxed_in": "r²SCAN", "starting_structure": "a calculated one, made by putting other elements into a structure from the Materials Project or the Crystallography Open Database and relaxing it with the learned potential PET-OMat"}, "values": {"sites": {"Ru": {"isomer_shift_mm_per_s": 0.0, "quadrupole_coupling_mm_per_s": -0.54, "Vzz_1e21_V_per_m2": -6.99, "asymmetry": 0, "Vzz_axis": "along c", "contact_hyperfine_field_T": null}}}, "ground_state": {"method": "r²SCAN", "program": "dft", "energy_above_hull_meV_per_atom": 0, "magnetic_order": "ferromagnetic", "kind_of_order_is_decided_in_this_method": false}, "notes_on_the_results": {"notes": ["At Ru the calculation gives a contact hyperfine field of −7.2 T, counted as positive along the crystal's net spin moment.", "By Löwdin's projections, Ru's d orbitals hold 7.48 electrons, and dxy + dx²−y² − (dxz + dyz)/2 − dz² is +0.01, with z along the axis of Vzz. These counts move charge from anions to cations, so they compare only between sites with like neighbours, and to about 0.03 electron. A positive imbalance makes Vzz more positive, but uneven p orbitals, which aren't counted, often outweigh it.", "The remaining notes are on the crystal's structure and ground state.", "The magnetic order is undecided, since the lowest states are too close to rank with confidence. DFT often gives a metal weak moments that the real one lacks, so this one's may not be real."]}, "run_times": {"this_property": ["r²SCAN single point with electric field gradients, 2 runs (4 atoms, spin-polarised): 39 s (7,260 k-points) and 1.9 min (18,900 k-points) on 16 vCPUs (AMD EPYC).", "r²SCAN single point (4 atoms, 3,888 k-points, spin-polarised): 2.3 min on 4 vCPUs (AMD EPYC).", "Together these used 49 vCPU-minutes."]}}